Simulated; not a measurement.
{"formula": "TbCo6Ge6", "space_group": "P6/mmm", "property": "relaxed structure and formation energy", "method": {"name": "r²SCAN", "program": "our DFT code", "known_error": "On magnetic metals in our tests, it missed measured formation enthalpies by 0.08 eV per atom and volumes by 2% on average. Its competing phases and elements may have used one too. Put on one zero, their energies agreed within 0.13 meV per atom in nine of ten, but about one magnetic run in fifty ended in another state."}, "notes": ["A learned potential took the relaxation's first steps, and DFT finished it. No distortion of lower symmetry was looked for, except any that an order of spins or orbitals brings, so the crystal may be unstable against one.", "The hull is built from a list of measured and predicted phases of these elements, in the same method. Most of those were relaxed by a learned potential and then loosely by DFT, which in a few left the potential's cell as it was.", "The states at the Fermi level are averaged over about 0.1 eV.", "A label such as Ge1 counts that element's sites, in the structure's order.", "The formation energy is relative to hcp Tb (taken without spin, though weak 5d moments would lower it by about 20 meV per atom), ferromagnetic fcc Co (lower in r²SCAN than its usual form) and diamond Ge.", "A real form can lie above another if it is made at high pressure or temperature. DFT can also misrank two forms, as r²SCAN puts rutile above anatase, and hcp Co above bcc.", "Tb is calculated as trivalent, with its 4f electrons held in the core, so their moment and levels are left out. Its PAW file is pslibrary's, regenerated with an added f projector that was set by agreement with VASP.", "Holding 4f in the core leaves false steps in formation energy from one lanthanide to the next. The energy above the hull mostly cancels these steps. r²SCAN puts the magnetic metals Cr, Fe and Co too low in energy beside many of their compounds, so one that has been made can seem unstable, most of all where that element is among its competing phases. In our tests, the formation energies of CoSb, Co₂P, Zr₂Co, HfCo₂, FeGe, FeSi and Cr₃Si lay about 0.1 to 0.2 eV per atom above measured ones, but those of Pt's alloys with Cr or Fe (CrPt₃, FePt, FePt₃ and Fe₃Pt) lay about as far below. A frozen 4f shell overstates the lanthanides' contraction. In our r²SCAN tests against measured cells, insulators' volumes were typically 2% too large with Pr or Nd and 1 to 2% too small with Dy to Tm, against 0.5% too large with Y, La or Lu.", "A non-collinear magnetic order, of which none was calculated, may be lower.", "r²SCAN can give a metal moments that are too large, or that the real one lacks, and can choose the wrong order."], "structure": {"cell": {"a": 5.074, "c": 7.79}, "sites": [["Tb", "1a", 0, 0, 0], ["Co", "6i", 0.5, 0, 0.2513], ["Ge", "2c", "1/3", "2/3", 0], ["Ge", "2d", "1/3", "2/3", 0.5], ["Ge", "2e", 0, 0, 0.3458]], "relaxed_in": "r²SCAN", "before_relaxation": {"source": "a calculated one from the Materials Project", "space_group": "P6/mmm", "cell": {"a": 5.099, "c": 7.878}, "sites": [["Tb", "1a", 0, 0, 0], ["Co", "6i", 0.5, 0, 0.2509], ["Ge", "2c", "1/3", "2/3", 0], ["Ge", "2d", "1/3", "2/3", 0.5], ["Ge", "2e", 0, 0, 0.3449]]}}, "values": {"formation_energy_eV_per_atom": -0.198, "energy_above_hull_meV_per_atom": 85, "band_gap_eV": 0.0, "states_at_fermi_level_per_eV_per_atom": 0.23, "unenhanced_sommerfeld_coefficient_mJ_per_K2_per_mol_of_atoms": 0.55, "density_g_per_cm3": 9.07, "volume_Å3_per_atom": 13.36, "magnetic_order_without_4f_moments": "antiferromagnetic", "kind_of_order_is_decided_in_this_method": true, "net_moment_without_4f_moments_μB_per_formula_unit": 0.0, "dimensions_of_bonding": 3, "is_polar": false, "nearest_neighbours_Å": {"Ge–Ge": 2.4, "Co–Ge": 2.43, "Tb–Ge": 2.69}, "neighbours": {"Tb": "8 Ge (2 at 2.69 and 6 at 2.93 Å) and 12 Co at 3.20 Å", "Co": "6 Ge (2 at 2.43, 2 at 2.45 and 2 at 2.64 Å), 4 Co at 2.54 Å and 2 Tb at 3.20 Å", "Ge1": "6 Co at 2.45 Å, 3 Ge at 2.93 Å and 3 Tb at 2.93 Å", "Ge2": "6 Co at 2.43 Å", "Ge3": "1 Ge at 2.40 Å, 6 Co at 2.64 Å and 1 Tb at 2.69 Å"}, "lowest_mixture_of_other_formulas": [{"formula": "CoGe", "space_group": "Pnma", "share_of_atoms": 0.615, "formation_energy_eV_per_atom": -0.104, "structure_is_by_analogy": true}, {"formula": "TbCo2Ge2", "space_group": "I4/mmm", "share_of_atoms": 0.385, "formation_energy_eV_per_atom": -0.568, "structure_is_from": "the Materials Project"}], "energy_above_that_mixture_meV_per_atom": 85}, "notes_on_the_results": {"notes": ["Another structure of this formula, one built by analogy with a form of TbFe₆Ge₆, in space group Cmc2_1, lies 6 meV per atom below the crystal. That structure has a formation energy of −0.204 eV per atom and 13.4 Å³ per atom, and is listed with 26 atoms in its primitive cell. On its own mesh of k-points, that structure's gap is zero in r²SCAN.", "The relaxed crystal is itself among the listed phases, one from the Materials Project, and the Materials Project or the COD lists a sample in its space group."]}, "run_times": {"relaxation_and_ground_state": ["The learned potential PET-OMat, first guess at the structure, which DFT may not use (13 atoms): 11 s on 4 vCPUs (AMD EPYC).", "Our DFT code, r²SCAN single point, 23 runs: from 13 s (13 atoms, 245 k-points, light settings) to 16 min (26 atoms, 400 k-points, spin-polarised) on 4 vCPUs, summing to 56 min.", "Our DFT code, r²SCAN relaxation, 6 runs: from 21 s (13 atoms, 320 k-points, 6 steps) to 16 min (26 atoms, 120 k-points, spin-polarised, 8 steps) on 4 vCPUs, summing to 32 min.", "Our DFT code, r²SCAN single point (13 atoms, 245 k-points, spin-polarised, light settings): 4.0 min on 4 vCPUs (AMD EPYC 9R45).", "Our DFT code, r²SCAN single point with band energies (13 atoms, 800 k-points, bands at 219 k-points, spin-polarised): 7.2 min on 4 vCPUs (Intel Xeon 6975P-C).", "Together these used 6.6 vCPU-hours."]}}